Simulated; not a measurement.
{"formula": "SnGe3Te4", "space_group": "R3m", "property": "shifts of the vibrations at Γ with pressure", "method": {"name": "harmonic modes at Γ, from force constants by displacements in r²SCAN+rVV10, in cells with 1% less and more volume, with the shape and atoms relaxed", "program": "The DFT code, with our own scripts for the modes and their slopes", "known_error": "In our tests on 14 insulators without moments, half of 62 measured slopes, all under 10 cm⁻¹ per GPa, were met within 0.4, and nine in ten within 1.1."}, "notes": ["A Grüneisen parameter is −d ln ν/d ln V, and a slope is that times the frequency over the bulk modulus, both at zero pressure and 0 K.", "Under 50 cm⁻¹ neither a Grüneisen parameter nor a slope counts as a value, since a small error in the forces can change them much.", "In our tests, two codes' Grüneisen parameters differed by up to 0.15 for lines above 170 cm⁻¹, and mostly by up to 0.4 for those from 90 to 150, and none under 90 was compared. For a line near 90 cm⁻¹ that pressure softens fast, they were −5.9 and −4.4.", "Polar modes are taken at their transverse frequencies.", "The k-points can move a metal's low modes far: in our tests a denser mesh raised one by half in one metal, and made a large imaginary one real in another.", "The values leave out spin–orbit coupling.", "The remaining notes are on the crystal's structure and ground state.", "The ground state's two gaps alone don't show whether spin–orbit coupling has inverted the bands."], "caution": "Some of these results are doubtful; see the notes after them.", "values": {"highest_mode_slope_cm-1_per_GPa": -6.6, "highest_mode_gruneisen_parameter": -1.4, "least_gruneisen_parameter_of_modes_from_50_cm-1": -1.5, "modes": [{"frequency_cm-1": 45, "symmetry": "E", "allowed_in": "Raman and infrared", "gruneisen_parameter": null, "slope_cm-1_per_GPa": null, "kinetic_energy_and_motion": "Sn 46%, Te 41%"}, {"frequency_cm-1": 50, "symmetry": "A1", "allowed_in": "Raman and infrared", "gruneisen_parameter": null, "slope_cm-1_per_GPa": null, "kinetic_energy_and_motion": "Te 45%, Sn 43%"}, {"frequency_cm-1": 53, "symmetry": "A2", "allowed_in": "neither Raman nor infrared", "gruneisen_parameter": 0.5, "slope_cm-1_per_GPa": 0.9, "kinetic_energy_and_motion": "Te 65%, Ge 35%"}, {"frequency_cm-1": 55, "symmetry": "E", "allowed_in": "Raman and infrared", "gruneisen_parameter": 0.9, "slope_cm-1_per_GPa": 1.6, "kinetic_energy_and_motion": "Te 70%, Ge 30%"}, {"frequency_cm-1": 69, "symmetry": "A1", "allowed_in": "Raman and infrared", "gruneisen_parameter": 0.6, "slope_cm-1_per_GPa": 1.3, "kinetic_energy_and_motion": "Te 70%, Ge 19%"}, {"frequency_cm-1": 74, "symmetry": "E", "allowed_in": "Raman and infrared", "gruneisen_parameter": -0.1, "slope_cm-1_per_GPa": -0.3, "kinetic_energy_and_motion": "Te 61%, Ge 33%"}, {"frequency_cm-1": 90, "symmetry": "E", "allowed_in": "Raman and infrared", "gruneisen_parameter": -1.0, "slope_cm-1_per_GPa": -2.8, "kinetic_energy_and_motion": "Ge 60%, Te 40%; stretches Ge–Te"}, {"frequency_cm-1": 95, "symmetry": "A2", "allowed_in": "neither Raman nor infrared", "gruneisen_parameter": -1.5, "slope_cm-1_per_GPa": -4.5, "kinetic_energy_and_motion": "Ge 65%, Te 35%; stretches Ge–Te"}, {"frequency_cm-1": 109, "symmetry": "E", "allowed_in": "Raman and infrared", "gruneisen_parameter": 0.1, "slope_cm-1_per_GPa": 0.2, "kinetic_energy_and_motion": "Te 47%, Ge 41%"}, {"frequency_cm-1": 110, "symmetry": "A1", "allowed_in": "Raman and infrared", "gruneisen_parameter": -0.5, "slope_cm-1_per_GPa": -1.9, "kinetic_energy_and_motion": "Ge 76%, Te 24%; stretches Ge–Te"}, {"frequency_cm-1": 115, "symmetry": "E", "allowed_in": "Raman and infrared", "gruneisen_parameter": 0.9, "slope_cm-1_per_GPa": 3.4, "kinetic_energy_and_motion": "Te 47%, Ge 32%, Sn 21%; stretches Ge–Te and Sn–Te"}, {"frequency_cm-1": 131, "symmetry": "A1", "allowed_in": "Raman and infrared", "gruneisen_parameter": 1.2, "slope_cm-1_per_GPa": 4.9, "kinetic_energy_and_motion": "Te 66%, Sn 31%; stretches Sn–Te"}, {"frequency_cm-1": 135, "symmetry": "E", "allowed_in": "Raman and infrared", "gruneisen_parameter": -1.3, "slope_cm-1_per_GPa": -5.6, "kinetic_energy_and_motion": "Ge 66%, Te 33%; stretches Ge–Te"}, {"frequency_cm-1": 146, "symmetry": "A1", "allowed_in": "Raman and infrared", "gruneisen_parameter": -1.4, "slope_cm-1_per_GPa": -6.6, "kinetic_energy_and_motion": "Ge 65%, Te 35%; stretches Ge–Te"}], "bulk_modulus_GPa": 32, "percent_change_of_axes_for_1_percent_of_volume": {"a": 0.16, "c": 0.68}}, "measured": ["Measured on SnGe3Te4 (alloy, R3m): bulk modulus 34 GPa (resonant ultrasound spectroscopy at room temperature)."], "structure": {"cell": {"a": 8.494, "c": 11.069}, "sites": [["Sn", "3a", 0, 0, 0], ["Ge", "9b", 0.1666, 0.8334, 0.315], ["Te", "3a", 0, 0, 0.5189], ["Te", "9b", 0.1694, 0.8306, 0.8517]], "relaxed_in": "r²SCAN+rVV10", "starting_structure": "an ordered model of a disordered alloy, made by putting other elements into a structure from the Materials Project or the Crystallography Open Database and relaxing it with the learned potential PET-OMat"}, "ground_state": {"method": "r²SCAN+rVV10", "program": "dft", "energy_above_hull_meV_per_atom": 38, "magnetic_order": "none"}, "notes_on_the_results": {"notes": ["Its harmonic spectrum, by frozen waves, isn't settled, since in the runs for the forces the crystal didn't keep the energy or the gap with which it relaxed. So its stability isn't known, and the same may have spoilt the numbers here.", "The remaining notes are on the crystal's structure and ground state.", "In r²SCAN+rVV10, a gap as narrow as this crystal's is often half the real one, or less."]}, "run_times": {"this_property": ["r²SCAN+rVV10 relaxation in a fixed cell, 5 runs (8 atoms, 196 k-points): from 8 s (1 step) to 16 s (5 steps) on 16 vCPUs (AMD EPYC), summing to 59 s.", "r²SCAN+rVV10 finite-difference Γ-point phonons with their ground state, 3 runs (8 atoms, 500 k-points): 4.3 to 5.0 min each on 16 vCPUs (AMD EPYC), summing to 14 min.", "Together these used 4.0 vCPU-hours."]}}